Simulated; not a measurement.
{"formula": "TaW2Mo3", "space_group": "P4/mmm", "property": "relaxed structure and formation energy", "method": {"name": "r²SCAN", "program": "dft", "known_error": "On alloys and other crystals with few anions or none in our tests, it missed measured formation enthalpies by 0.05 eV per atom and volumes by 1.5% on average. Its competing phases and elements may have used one too. Put on one zero, their energies agreed within 0.13 meV per atom in nine of ten, but about one magnetic run in fifty ended in another state."}, "notes": ["A learned potential took the relaxation's first steps, and DFT finished it. No distortion of lower symmetry was looked for, except any that an order of spins or orbitals brings, so the crystal may be unstable against one.", "The values with spin–orbit coupling rest on a further run, with no atom moved. All the others leave it out.", "The hull is built from a list of measured and predicted phases of these elements, in the same method. Most of those were relaxed by a learned potential and then loosely by DFT, which in a few left the potential's cell as it was.", "In our tests the cohesive energies of 22 transition metals missed by 0.4 eV per atom on average, and a compound carries its elements' errors in proportion.", "The states at the Fermi level are averaged over about 0.1 eV.", "A label such as Mo1 counts that element's sites, in the structure's order.", "The formation energy is relative to bcc Ta, bcc W and bcc Mo.", "Our list of phases has no other structure of this formula, so none was compared."], "structure": {"cell": {"a": 3.176, "c": 9.553}, "sites": [["Ta", "1a", 0, 0, 0], ["W", "2g", 0, 0, 0.3343], ["Mo", "1d", 0.5, 0.5, 0.5], ["Mo", "2h", 0.5, 0.5, 0.1717]], "relaxed_in": "r²SCAN", "before_relaxation": {"source": "a calculated one from the Alexandria database", "space_group": "P4/mmm", "cell": {"a": 3.189, "c": 9.612}, "sites": [["Ta", "1a", 0, 0, 0], ["W", "2g", 0, 0, 0.3343], ["Mo", "1d", 0.5, 0.5, 0.5], ["Mo", "2h", 0.5, 0.5, 0.1715]]}}, "values": {"formation_energy_eV_per_atom": -0.1, "energy_above_hull_meV_per_atom": 1, "cohesive_energy_eV_per_atom": 6.9, "band_gap_eV": 0.0, "states_at_fermi_level_per_eV_per_atom": 0.44, "unenhanced_sommerfeld_coefficient_mJ_per_K2_per_mol_of_atoms": 1.05, "density_g_per_cm3": 14.42, "volume_Å3_per_atom": 16.06, "magnetic_order": "none", "formation_energy_with_spin_orbit_eV_per_atom": -0.095, "band_gap_with_spin_orbit_eV": 0.0, "states_at_fermi_level_with_spin_orbit_per_eV_per_atom": 0.43, "dimensions_of_bonding": 3, "is_polar": false, "nearest_neighbours_Å": {"W–Mo": 2.73, "Ta–Mo": 2.78}, "neighbours": {"Ta": "8 Mo at 2.78 Å, 4 Ta at 3.18 Å and 2 W at 3.19 Å", "W": "8 Mo (4 at 2.73 and 4 at 2.75 Å), 5 W (1 at 3.17 and 4 at 3.18 Å) and 1 Ta at 3.19 Å", "Mo1": "8 W at 2.75 Å and 6 Mo (2 at 3.14 and 4 at 3.18 Å)", "Mo2": "4 W at 2.73 Å, 4 Ta at 2.78 Å and 6 Mo (1 at 3.14, 4 at 3.18 and 1 at 3.28 Å)"}, "lowest_mixture_of_other_formulas": [{"formula": "Ta2W3Mo4", "space_group": "P-3m1", "share_of_atoms": 0.519, "formation_energy_eV_per_atom": -0.131, "structure_is_from": "Alexandria"}, {"formula": "TaW5Mo6", "space_group": "Immm", "share_of_atoms": 0.385, "formation_energy_eV_per_atom": -0.059, "structure_is_from": "Alexandria"}, {"formula": "TaMo4", "space_group": "I4/mmm", "share_of_atoms": 0.096, "formation_energy_eV_per_atom": -0.115, "structure_is_from": "Alexandria"}], "energy_above_that_mixture_meV_per_atom": 1}, "notes_on_the_results": {"notes": ["The relaxed crystal is itself among the listed phases, one from Alexandria.", "No lower state came from starting with parallel spins."]}, "run_times": {"relaxation_and_ground_state": ["The learned potential PET-MAD, first guess at the structure, which DFT may not use (6 atoms): 27 s on 4 vCPUs (AMD EPYC).", "r²SCAN single point, 5 runs (6 atoms): from 6 s (324 k-points, light settings) to 9 s (324 k-points, spin-polarised, light settings) on 4 vCPUs (AMD EPYC), summing to 39 s.", "r²SCAN relaxation (6 atoms, 392 k-points, 4 steps): 13 s on 4 vCPUs (AMD EPYC).", "r²SCAN relaxation (6 atoms, 968 k-points, 4 steps): 10 s on 16 vCPUs (AMD EPYC).", "r²SCAN single point with band energies (6 atoms, 432 k-points, bands at 234 k-points): 17 s on 4 vCPUs (AMD EPYC).", "r²SCAN single point with density of states (6 atoms, 243 k-points, 1,944-point k-mesh for the density of states): 10 s on 4 vCPUs (AMD EPYC).", "r²SCAN+SOC single point with density of states (6 atoms, 243 k-points, 1,944-point k-mesh for the density of states): 15 s on 16 vCPUs (AMD EPYC).", "Together these used 14 vCPU-minutes."]}}